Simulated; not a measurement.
{"formula": "La5Ga2Sn", "space_group": "I4/mcm", "property": "relaxed structure and formation energy", "method": {"name": "r²SCAN", "program": "dft", "known_error": "On alloys and other crystals with few anions or none in our tests, it missed measured formation enthalpies by 0.05 eV per atom and volumes by 1.5% on average. Its competing phases and elements may have used any of our builds. Put on one zero, their energies agreed within 0.13 meV per atom in nine of ten, but about one magnetic run in fifty ended in another state."}, "notes": ["A learned potential took the relaxation's first steps, and DFT finished it. No distortion of lower symmetry was looked for, except any that an order of spins or orbitals brings, so the crystal may be unstable against one.", "The values with spin–orbit coupling rest on a further run, with no atom moved and the spins started along c. All the others leave it out.", "The hull is built from a list of measured and predicted phases of these elements, in the same method. Most of those were relaxed by a learned potential and then loosely by DFT, which in a few left the potential's cell as it was.", "The states at the Fermi level are averaged over about 0.1 eV.", "A label such as La1 counts that element's sites, in the structure's order.", "The formation energy is relative to double hcp La, α-Ga and grey Sn.", "Our list of phases has no other structure of this formula, so none was compared.", "r²SCAN puts grey tin, the reference for Sn, about 0.1 eV per atom too far below white tin, the metal (against the real difference in Mehl et al., arXiv:2010.07168). So a metal's formation energy can be about 0.1 eV too high for each Sn atom, as our fit to measured intermetallics also finds, with a wide scatter. That changes its energy above the hull only where elemental Sn is a competing phase.", "r²SCAN can give a metal moments that are too large, or that the real one lacks, and can choose the wrong order."], "structure": {"cell": {"a": 8.451, "c": 14.017}, "sites": [["La", "4c", 0, 0, 0], ["La", "16l", 0.1694, 0.6694, 0.1453], ["Ga", "8h", 0.3776, 0.8776, 0], ["Sn", "4a", 0, 0, 0.25]], "relaxed_in": "r²SCAN", "before_relaxation": {"source": "a calculated one from the Alexandria database", "space_group": "I4/mcm", "cell": {"a": 8.399, "c": 14.041}, "sites": [["La", "4c", 0, 0, 0], ["La", "16l", 0.1706, 0.6706, 0.1466], ["Ga", "8h", 0.3782, 0.8782, 0], ["Sn", "4a", 0, 0, 0.25]]}}, "values": {"formation_energy_eV_per_atom": -0.659, "energy_above_hull_meV_per_atom": 0, "cohesive_energy_eV_per_atom": 4.23, "band_gap_eV": 0.0, "states_at_fermi_level_per_eV_per_atom": 0.63, "unenhanced_sommerfeld_coefficient_mJ_per_K2_per_mol_of_atoms": 1.48, "density_g_per_cm3": 6.32, "volume_Å3_per_atom": 31.29, "magnetic_order": "ferromagnetic", "kind_of_order_is_decided_in_this_method": true, "net_moment_μB_per_formula_unit": 0.37, "formation_energy_with_spin_orbit_eV_per_atom": -0.66, "band_gap_with_spin_orbit_eV": 0.0, "states_at_fermi_level_with_spin_orbit_per_eV_per_atom": 0.63, "dimensions_of_bonding": 3, "is_polar": false, "nearest_neighbours_Å": {"Ga–Ga": 2.93, "La–Ga": 3.22, "La–Sn": 3.47}, "neighbours": {"La1": "4 Ga at 3.35 Å, 2 Sn at 3.50 Å and 8 La at 3.74 Å", "La2": "3 Ga at 3.22 Å, 2 Sn at 3.47 Å and 7 La at 3.51 to 4.10 Å", "Ga": "1 Ga at 2.93 Å and 8 La (6 at 3.22 and 2 at 3.35 Å)", "Sn": "10 La (8 at 3.47 and 2 at 3.50 Å)"}, "lowest_mixture_of_other_formulas": [{"formula": "La5Ga3", "space_group": "P4/ncc", "share_of_atoms": 0.667, "formation_energy_eV_per_atom": -0.557, "structure_is_from": "the Materials Project"}, {"formula": "La5Sn3", "space_group": "P6_3/mcm", "share_of_atoms": 0.333, "formation_energy_eV_per_atom": -0.832, "structure_is_from": "the Materials Project"}], "energy_above_that_mixture_meV_per_atom": -10}, "notes_on_the_results": {"notes": ["The relaxed crystal is itself among the listed phases, one from Alexandria."]}, "run_times": {"relaxation_and_ground_state": ["The learned potential PET-MAD, first guess at the structure, which DFT may not use (16 atoms): 18 s on 4 vCPUs (AMD EPYC).", "r²SCAN single point, 2 runs (16 atoms): 28 s (5×5×5 k-mesh, light settings) and 41 s (3×3×3 k-mesh, spin-polarised) on 4 vCPUs (AMD EPYC).", "r²SCAN single point, 10 runs: from 15 s (16 atoms, 200 k-points) to 2.8 min (32 atoms, 64 k-points, spin-polarised, light settings) on 16 vCPUs (AMD EPYC), summing to 9.7 min.", "r²SCAN relaxation, 2 runs (16 atoms, 75 k-points): 18 s (6 steps) and 40 s (spin-polarised, 5 steps) on 16 vCPUs (AMD EPYC).", "r²SCAN single point with band energies (16 atoms, 200 k-points, bands at 61 k-points, spin-polarised): 49 s on 16 vCPUs (AMD EPYC).", "r²SCAN single point with density of states (16 atoms, 75 k-points, 600-point k-mesh for the density of states, spin-polarised): 42 s on 16 vCPUs (AMD EPYC).", "r²SCAN+SOC single point with density of states (16 atoms, 75 k-points, 600-point k-mesh for the density of states): 2.3 min on 16 vCPUs (AMD EPYC).", "Together these used 4.0 vCPU-hours."]}}